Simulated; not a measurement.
{"material": "amorphous SiO₂/largely crystalline HfO₂ with an oxide layer of 50% Gd and 50% Ta", "family": "dipole layers between amorphous silica and largely crystalline hafnia", "design": {"dopant": "Gd", "codopant": "Ta", "share": 50}, "added_cations_1e14_per_cm2": {"Gd": 3.63, "Ta": 3.63}, "method": "Learned potentials made this structure. NEP89 quenched the two films, and PET-MAD relaxed them, and then, with every mass set to 25 u, melted the middle of the stack at 5000 K, held it at 3200 K for 4.5 ps, cooled it to 1400 K in 9 ps and then to 100 K, and relaxed it. r²SCAN in VASP at 420 eV (PAW, Γ point, dipole correction) then relaxed it for up to 12 steps, towards 0.12 eV/Å. Atoms tagged 0 stayed where the potentials put them, and those tagged 2 moved as one body. A threshold shift is the vacuum step of a blank, which is the same stack with a layer of HfO₂, less this stack's. The learned potential is poor for open 4f shells, so it melted Y in place of Gd, and only the DFT relaxation tells the two apart. There Gd is trivalent, with its 4f electrons held in the core, so their levels are left out of the gap. Our DFT code has no PAW file of Eu, Gd or Yb with 4f in the core, so VASP calculated these cells. The undoped ones are our DFT code's.", "check_against_measurements": "This method missed its check: for six elements, differences between mean shifts were 0.32 V off, where 0.25 was allowed and predicting no change gives 0.44. That supports a large change's direction, and not its size. The other quantities are unchecked. Measured with Gd alone, in other stacks: about −0.35 V from a cap of unknown dose, though +0.11 V without the gate's silicon overlayer (Caraveo-Frescas et al., Applied Physics Letters, 2012).", "limits": "There is no silicon channel, gate metal or fixed charge, and the layer was put at the interface by hand. The potentials have no explicit long-range electrostatics. PET-MAD's energies favour large dipoles more than r²SCAN's do, so it probably exaggerates differences between layers. The slab's free faces can set its gap. The melt's height is fixed by an assumed volume for each oxide, which the added thickness mostly repeats.", "note": "This is one small glass. Its step scatters from glass to glass by 0.6 to 1.2 V, depending on the layer, so only the mean of many is a prediction. A state's shares are of its weight inside VASP's PAW spheres, and another division would give other shares.", "zero_of_the_shifts": "The blank only adds HfO₂ to HfO₂, which should shift nothing, yet its vacuum step lies 0.26 ± 0.05 V from that of the stack with no layer, for an unknown cause. So the zero of these shifts is unsure by about that much, and those from the blank were mostly more negative than the measured ones. This layer's mean shift is negative from the blank and positive from the stack with no layer, so the calculation doesn't show which way it moves a threshold.", "threshold_shift_of_all_cells_V": {"mean": -0.164, "standard_error": 0.07, "cells": 128, "mean_from_the_stack_with_no_layer": 0.1}, "r2SCAN": {"vacuum_step_hafnia_less_silica_eV": -1.418, "slab_gap_eV": 4.088, "highest_filled_state_shares": {"Si": 0.0, "O": 0.95, "Hf": 0.03, "Ta": 0.01, "Gd": 0.02}, "lowest_empty_state_shares": {"Si": 0.0, "O": 0.16, "Hf": 0.2, "Ta": 0.63, "Gd": 0.01}, "threshold_shift_V": -0.001, "largest_force_left_eV_per_angstrom": 0.114, "dopants": {"Gd": {"effective_coordination_number": 4.96, "oxygen_bond_angstrom": 2.265, "share_of_its_oxygens_on_Si": 0.4, "share_of_its_oxygens_on_Hf": 0.65}, "Ta": {"effective_coordination_number": 4.56, "oxygen_bond_angstrom": 1.916, "share_of_its_oxygens_on_Si": 0.06, "share_of_its_oxygens_on_Hf": 0.78}}, "Si_O_Si_bridges": 43, "oxygens_on_one_Si": 10, "O_O_bonds": 0}, "structure_from_the_learned_potentials": {"cell_angstrom": [10.5, 10.5, 30.0], "elements": "Si O O Si Si Si Si O O Si Si O Si O O O O O O Si O O Si O O O O Si O Si O Si O O O O O O Si O O O Si O Si O Si Si O Si O Si Si O O Si O O O O O O O Si O Si O O O O O O O O O Hf Hf Hf O O O Hf O Hf O Hf O Hf Hf Hf O O O Hf O O Hf Hf O O Hf Hf O O O Hf O O Hf O O Hf O O O O O Hf Hf O O Hf O O Hf O O Hf Hf O O O O O O O O O O O Hf O O O O Ta O O Gd O O O Gd O O O Gd O O O Ta O O Ta O Ta O Gd", "tags": "000110000011010101110110011001011111011101001111100011011110010010101010121212222212222122112112112121211122111211212122112212222111211211211122111111111111111111111111", "positions_angstrom": [[0.76, 0.581, 6.15], [4.452, 4.374, 8.316], [8.65, 3.185, 7.039], [3.879, 2.257, 11.324], [9.956, 4.569, 10.802], [4.683, 7.5, 6.849], [5.706, 1.906, 6.242], [0.191, 9.733, 6.857], [2.17, 0.05, 5.497], [8.631, 1.666, 6.45], [7.288, 5.163, 12.237], [4.075, 7.501, 10.779], [9.533, 9.768, 7.999], [10.132, 9.079, 16.651], [4.379, 6.017, 6.236], [10.323, 3.088, 11.411], [1.183, 1.844, 7.075], [1.627, 7.23, 12.729], [8.818, 5.133, 11.776], [6.577, 8.902, 10.288], [5.341, 3.475, 5.978], [5.659, 9.938, 9.41], [6.61, 2.96, 12.176], [3.704, 10.429, 7.752], [3.813, 7.754, 8.205], [3.405, 9.6, 12.381], [0.526, 5.764, 10.897], [9.352, 4.511, 7.643], [2.787, 3.875, 6.339], [9.504, 2.001, 12.308], [4.206, 8.718, 5.859], [8.892, 9.877, 17.472], [10.199, 9.981, 9.454], [6.956, 3.998, 13.415], [3.966, 1.391, 9.971], [5.858, 8.832, 11.816], [7.197, 1.58, 5.7], [6.93, 6.622, 12.624], [3.246, 4.31, 9.401], [6.513, 4.215, 11.098], [8.646, 0.603, 7.692], [3.624, 3.784, 10.878], [1.56, 3.396, 7.286], [2.054, 3.38, 8.832], [3.052, 7.32, 9.555], [9.834, 2.126, 13.906], [0.84, 7.305, 11.34], [2.785, 0.311, 13.207], [1.674, 7.989, 10.073], [7.62, 7.162, 7.998], [9.89, 1.242, 5.457], [4.726, 0.668, 8.782], [4.314, 8.273, 12.159], [1.308, 0.252, 13.795], [8.622, 8.436, 7.995], [9.53, 9.71, 10.904], [6.949, 7.45, 9.54], [2.684, 1.649, 12.226], [3.526, 1.024, 14.496], [9.582, 4.357, 9.239], [0.354, 4.46, 7.008], [10.059, 8.301, 11.494], [4.675, 0.869, 5.523], [4.265, 4.461, 6.692], [7.942, 9.654, 10.671], [3.661, 10.243, 6.127], [2.675, 5.782, 9.42], [8.454, 5.859, 7.414], [1.644, 6.752, 16.254], [5.608, 1.663, 7.859], [7.901, 2.019, 11.974], [6.298, 7.531, 7.111], [10.286, 1.457, 20.956], [6.601, 1.594, 24.541], [2.584, 9.446, 20.43], [5.163, 1.593, 23.015], [1.845, 2.385, 14.69], [10.419, 5.088, 23.011], [6.276, 10.342, 22.728], [9.046, 5.087, 24.479], [3.75, 6.848, 22.536], [10.413, 1.592, 23.012], [1.857, 7.331, 18.693], [5.161, 8.594, 23.021], [3.748, 10.346, 22.533], [7.749, 10.341, 24.113], [9.008, 3.333, 22.528], [2.781, 7.307, 20.516], [7.751, 6.841, 24.113], [7.752, 3.338, 24.111], [1.902, 4.176, 18.61], [6.562, 6.939, 15.462], [3.79, 8.598, 24.493], [8.953, 6.527, 20.289], [0.668, 1.684, 16.193], [9.002, 6.843, 22.529], [0.696, 10.28, 20.197], [3.959, 0.404, 19.852], [1.349, 8.593, 24.54], [10.228, 5.014, 20.946], [2.499, 6.843, 24.118], [6.252, 3.515, 19.866], [6.284, 3.341, 22.72], [5.593, 1.394, 16.143], [8.187, 4.674, 16.024], [9.38, 3.225, 20.324], [1.035, 3.34, 22.72], [6.607, 5.089, 24.541], [1.662, 2.132, 17.944], [2.719, 9.444, 15.868], [7.607, 8.023, 20.234], [2.5, 3.341, 24.114], [5.045, 4.741, 20.923], [10.158, 2.731, 18.528], [1.028, 6.843, 22.727], [5.731, 9.962, 19.865], [1.026, 10.344, 22.727], [1.533, 8.686, 17.192], [2.496, 10.344, 24.117], [9.042, 8.593, 24.483], [6.611, 3.356, 17.796], [6.69, 8.139, 13.886], [3.792, 1.593, 24.489], [3.757, 3.339, 22.532], [3.216, 3.74, 20.488], [6.276, 6.844, 22.73], [1.355, 5.09, 24.54], [10.413, 8.594, 23.013], [5.168, 5.09, 23.016], [1.404, 10.459, 18.303], [2.144, 4.142, 13.985], [4.801, 9.021, 17.437], [8.998, 10.344, 22.526], [2.359, 5.411, 20.83], [5.465, 9.541, 14.719], [6.602, 8.592, 24.543], [7.871, 4.76, 20.106], [10.432, 8.535, 20.877], [1.349, 1.596, 24.542], [4.97, 1.878, 20.831], [6.079, 8.128, 18.772], [6.496, 6.224, 18.164], [3.795, 5.092, 24.485], [9.042, 1.588, 24.486], [8.666, 0.646, 16.478], [6.613, 5.419, 16.485], [7.673, 2.091, 20.243], [8.336, 9.095, 13.953], [7.78, 10.338, 20.546], [9.392, 10.254, 19.004], [2.912, 2.864, 16.408], [9.879, 0.441, 11.918], [9.836, 10.38, 14.636], [5.254, 2.101, 12.175], [4.38, 3.487, 18.82], [4.571, 7.47, 19.954], [2.613, 6.184, 14.254], [9.884, 6.216, 18.513], [5.013, 4.442, 15.971], [4.397, 7.361, 13.467], [0.935, 5.542, 17.67], [3.826, 1.068, 17.922], [2.303, 1.826, 20.006], [4.483, 10.246, 16.066], [0.334, 4.391, 16.411], [4.83, 2.837, 17.035], [7.564, 9.029, 17.666], [9.184, 2.823, 16.469]]}, "structure_after_r2SCAN": {"cell_angstrom": [10.5, 10.5, 30.0], "elements": "Si O O Si Si Si Si O O Si Si O Si O O O O O O Si O O Si O O O O Si O Si O Si O O O O O O Si O O O Si O Si O Si Si O Si O Si Si O O Si O O O O O O O Si O Si O O O O O O O O O Hf Hf Hf O O O Hf O Hf O Hf O Hf Hf Hf O O O Hf O O Hf Hf O O Hf Hf O O O Hf O O Hf O O Hf O O O O O Hf Hf O O Hf O O Hf O O Hf Hf O O O O O O O O O O O Hf O O O O Ta O O Gd O O O Gd O O O Gd O O O Ta O O Ta O Ta O Gd", "tags": "000110000011010101110110011001011111011101001111100011011110010010101010121212222212222122112112112121211122111211212122112212222111211211211122111111111111111111111111", "positions_angstrom": [[0.76, 0.581, 6.15], [4.452, 4.374, 8.316], [8.65, 3.185, 7.039], [3.92, 2.265, 11.309], [10.0, 4.572, 10.788], [4.683, 7.5, 6.849], [5.706, 1.906, 6.242], [0.191, 9.733, 6.857], [2.17, 0.05, 5.497], [8.631, 1.666, 6.45], [7.328, 5.154, 12.173], [4.122, 7.487, 10.767], [9.533, 9.768, 7.999], [10.374, 9.165, 16.597], [4.379, 6.017, 6.236], [10.402, 3.09, 11.368], [1.183, 1.844, 7.075], [1.677, 7.246, 12.699], [8.886, 5.105, 11.81], [6.622, 8.928, 10.256], [5.341, 3.475, 5.978], [5.68, 9.953, 9.396], [6.681, 2.942, 12.122], [3.704, 10.429, 7.752], [3.813, 7.754, 8.205], [3.489, 9.624, 12.31], [0.547, 5.786, 10.854], [9.352, 4.511, 7.643], [2.787, 3.875, 6.339], [9.601, 2.014, 12.289], [4.206, 8.718, 5.859], [9.167, 9.978, 17.432], [10.238, 9.995, 9.434], [6.946, 4.011, 13.354], [3.95, 1.385, 9.963], [5.924, 8.855, 11.777], [7.197, 1.58, 5.7], [6.938, 6.616, 12.512], [3.25, 4.31, 9.401], [6.625, 4.173, 11.012], [8.646, 0.603, 7.692], [3.666, 3.794, 10.872], [1.56, 3.396, 7.286], [2.054, 3.38, 8.832], [3.08, 7.316, 9.558], [9.957, 2.15, 13.875], [0.877, 7.314, 11.317], [2.904, 0.304, 13.197], [1.715, 8.008, 10.063], [7.62, 7.162, 7.998], [9.89, 1.242, 5.457], [4.726, 0.668, 8.782], [4.39, 8.288, 12.122], [1.452, 0.222, 13.829], [8.622, 8.436, 7.995], [9.577, 9.719, 10.886], [6.966, 7.458, 9.537], [2.748, 1.675, 12.257], [3.708, 1.029, 14.444], [9.582, 4.357, 9.239], [0.354, 4.46, 7.008], [10.087, 8.297, 11.451], [4.675, 0.869, 5.523], [4.265, 4.461, 6.692], [7.991, 9.681, 10.625], [3.661, 10.243, 6.127], [2.686, 5.783, 9.426], [8.454, 5.859, 7.414], [1.868, 6.86, 16.231], [5.608, 1.663, 7.859], [7.992, 2.017, 11.994], [6.298, 7.531, 7.111], [10.572, 1.606, 20.87], [6.888, 1.726, 24.435], [2.856, 9.561, 20.354], [5.45, 1.725, 22.909], [2.063, 2.405, 14.651], [10.706, 5.22, 22.905], [6.562, 10.474, 22.622], [9.333, 5.219, 24.373], [4.037, 6.98, 22.43], [10.7, 1.725, 22.906], [2.12, 7.444, 18.645], [5.448, 8.726, 22.915], [4.035, 10.478, 22.427], [8.036, 10.474, 24.007], [9.295, 3.465, 22.422], [3.029, 7.428, 20.461], [8.038, 6.973, 24.007], [8.039, 3.47, 24.005], [2.199, 4.259, 18.545], [6.696, 7.013, 15.399], [4.077, 8.73, 24.387], [9.211, 6.639, 20.216], [0.891, 1.801, 16.167], [9.288, 6.975, 22.422], [0.982, 10.421, 20.131], [4.227, 0.519, 19.801], [1.636, 8.725, 24.434], [10.501, 5.142, 20.855], [2.786, 6.975, 24.012], [6.536, 3.652, 19.752], [6.571, 3.473, 22.614], [5.848, 1.475, 16.017], [8.419, 4.826, 15.869], [9.646, 3.352, 20.25], [1.322, 3.473, 22.614], [6.894, 5.221, 24.435], [1.895, 2.249, 17.876], [2.988, 9.478, 15.85], [7.858, 8.105, 20.182], [2.787, 3.473, 24.008], [5.332, 4.85, 20.824], [10.423, 2.877, 18.468], [1.315, 6.975, 22.621], [5.96, 10.028, 19.813], [1.313, 10.476, 22.621], [1.771, 8.786, 17.149], [2.783, 10.476, 24.011], [9.329, 8.725, 24.377], [6.902, 3.455, 17.667], [6.8, 8.136, 13.789], [4.078, 1.725, 24.383], [4.044, 3.471, 22.426], [3.506, 3.856, 20.389], [6.563, 6.976, 22.623], [1.642, 5.222, 24.434], [10.7, 8.726, 22.907], [5.455, 5.222, 22.91], [1.697, 10.566, 18.237], [2.314, 4.129, 13.9], [5.136, 9.095, 17.35], [9.285, 10.476, 22.42], [2.655, 5.524, 20.746], [5.667, 9.603, 14.605], [6.889, 8.724, 24.437], [8.155, 4.881, 20.012], [10.723, 8.672, 20.795], [1.636, 1.728, 24.436], [5.259, 1.991, 20.745], [6.335, 8.196, 18.73], [6.722, 6.3, 18.112], [4.082, 5.224, 24.379], [9.329, 1.72, 24.38], [8.877, 0.72, 16.426], [6.826, 5.486, 16.42], [7.944, 2.237, 20.132], [8.469, 9.024, 13.822], [8.032, 10.458, 20.435], [9.713, 10.401, 18.93], [3.155, 2.913, 16.337], [9.956, 0.437, 11.913], [9.92, 10.378, 14.543], [5.328, 2.082, 12.097], [4.68, 3.583, 18.737], [4.813, 7.583, 19.89], [2.727, 6.194, 14.218], [10.13, 6.36, 18.45], [5.217, 4.525, 15.896], [4.488, 7.408, 13.446], [1.191, 5.655, 17.646], [4.14, 1.147, 17.859], [2.588, 1.929, 19.935], [4.743, 10.316, 15.996], [0.582, 4.512, 16.379], [5.078, 2.903, 16.947], [7.848, 9.138, 17.709], [9.38, 2.941, 16.398]]}, "run_times": ["melt and quench of 2 cells with the learned potential PET-MAD, 64 runs (168 atoms): 2,312 to 5,656 s each on 4 vCPUs (AMD EPYC, Intel Xeon).", "r²SCAN relaxation in VASP, 128 runs (168 atoms): 1,260 to 5,704 s each on 16 vCPUs (AMD EPYC, Intel Xeon).", "HSE06 single point in VASP, 4 runs (168 atoms): 2,047 to 4,325 s each on 16 vCPUs (AMD EPYC)."]}